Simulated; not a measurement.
{"formula": "YSbS", "space_group": "P4/nmm", "property": "orbital make-up of the electronic states", "method": {"name": "r²SCAN, with Löwdin's projections of the states", "program": "our DFT code", "known_error": "In our tests on 61 crystals, our DFT code and VASP agreed within 0.05 eV on a centre and 1 point on a share nine times in ten, but another choice of orbitals often changes a share by 10 to 60% of itself, and typically moves a centre by 0.1 eV, or by 0.3 for an early metal's d and 0.7 for a metal's p."}, "notes": ["Our DFT code projects the states on free atoms' orbitals, made orthogonal by Löwdin's method, and our own script averages over energy, so counts and shares are approximate.", "A shell's centre is the mean energy of the middle 80% of its filled states, over all its element's atoms, and its marks are the means around their 10% and 90% points. Its count includes its share of the bonds, so a formally empty shell has one too.", "Energies are from the Fermi level, and states are counted down to −17 eV. A shell may have gaps between its marks, so its centre is a mean and needn't be a level. Weight in a distant band can pull a mark far out, and the centre too.", "Densities of states are of both spins, and are converged to about 5%, except beside narrow peaks and in dips. Those at the Fermi level are averaged over about 0.1 eV, so beside a steep edge they take in its tail.", "The rest of the states lies in shells that aren't named, such as most elements' outer s, or in no orbital, as between the atoms. Most metals' empty p shells aren't projected on, so their neighbours' counts and shares take in part of that weight.", "The d shell of Y is wide enough to take in part of the neighbours' states, so its weight in the filled states and at the Fermi level can be too high.", "These states are calculated without spin–orbit coupling, which would split Sb 5p."], "caution": "Some of these results are doubtful; see the notes after them.", "structure": {"origin_choice": 2, "cell": {"a": 4.07, "c": 8.654}, "sites": [["Y", "2c", 0.25, 0.25, 0.3076], ["Sb", "2a", 0.75, 0.25, 0], ["S", "2c", 0.25, 0.25, 0.6251]], "relaxed_in": "r²SCAN", "starting_structure": "a calculated one from the Alexandria database"}, "values": {"filled_shells": {"Y 4d": {"electrons_per_atom": 1.9, "centre_eV": null, "lower_mark_eV": null, "upper_mark_eV": -1.1}, "Sb 5s": {"electrons_per_atom": 1.6, "centre_eV": -9.55, "lower_mark_eV": -12.4, "upper_mark_eV": -3.6}, "Sb 5p": {"electrons_per_atom": 3.4, "centre_eV": null, "lower_mark_eV": null, "upper_mark_eV": -1.0}, "S 3p": {"electrons_per_atom": 4.8, "centre_eV": -3.57, "lower_mark_eV": -4.9, "upper_mark_eV": -2.0}}, "states_at_the_fermi_level_per_eV_per_atom": 0.074, "mean_states_per_eV_per_atom_in_ranges_from_the_fermi_level": {"−1.5 to 0 eV": 0.26, "−0.3 to 0 eV": 0.073, "0 to 0.3 eV": 0.03, "0 to 1.5 eV": 0.14}, "shares_at_the_fermi_level_percent": {"Sb 5p": 59, "Sb 5s": 17, "Y 4d": 16, "S 3p": 3, "the rest": 4}, "states_at_the_fermi_level_per_eV_per_atom_of_its_element": {"Y 4d": 0.036, "Sb 5s": 0.037, "Sb 5p": 0.13, "S 3p": 0.008}}, "ground_state": {"method": "r²SCAN", "program": "our DFT code", "energy_above_hull_meV_per_atom": 47, "magnetic_order": "none"}, "notes_on_the_results": {"notes": ["Part of Y 4d lies far down, among the s bands, which pull its lower mark down to −11.1 eV, and can pull its centre too, which comes out at −3.85 eV, so neither is given as a value.", "Part of Sb 5p lies far down, among the s bands, which pull its lower mark down to −8.4 eV, and can pull its centre too, which comes out at −3.46 eV, so neither is given as a value.", "Averaged over about 0.1 eV, the curve that gives the ranges' means has 0.015 at its own Fermi level, so the figures at the Fermi level depend much on how the states are smeared and sampled.", "Within 1.5 eV of the Fermi level the density of states, per eV and atom and averaged over about 0.1 eV, is highest (0.49) at the lower end of that range. Within 1.5 eV of the Fermi level it is lowest (0.014) at +0.05 eV."]}, "run_times": {"this_property": ["Our DFT code, r²SCAN single point with density of states (6 atoms, 324 k-points, 2,048-point k-mesh for the density of states): 24 s on 4 vCPUs (AMD EPYC)."]}}